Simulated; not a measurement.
{"formula": "InSiS3", "space_group": "P-31m", "property": "infrared spectrum", "method": {"name": "r²SCAN+rVV10, from the harmonic vibrations at Γ and the Born charges, with the response to a field in r²SCAN", "program": "dft", "known_error": "In our tests of r²SCAN on 200 measured infrared and Raman lines of 41 crystals, half of the frequencies were within 1.6% and nine in ten within 7%, soft ones worst, but no intensity was compared with a measurement."}, "notes": ["By symmetry, the optical modes are 3A1g + 5Eg, seen in Raman spectra alone; 3A2u + 4Eu, seen in infrared spectra alone; and A1u + 2A2g, seen in neither.", "Only a few kinds of bond are examined in naming a mode's motion, so it may also stretch others.", "The lines are at their harmonic, transverse frequencies. Stability away from Γ wasn't calculated. Intensities are areas, averaged over directions and for a mole of the formula as it's written. A relative one has the largest as 100, and is null where symmetry forbids the line. Brackets give the direction of the field that is absorbed. Only the main shares of the kinetic energy are given.", "The remaining notes are on the crystal's structure and ground state.", "The gap in r²SCAN+rVV10 is typically 20 to 30% too narrow, by our tests."], "structure": {"cell": {"a": 6.209, "c": 6.546}, "sites": [["In", "2c", "1/3", "2/3", 0], ["Si", "2e", 0, 0, 0.1721], ["S", "6k", 0.3324, 0, 0.2568]], "relaxed_in": "r²SCAN+rVV10", "starting_structure": "a calculated one from the Alexandria database"}, "values": {"infrared_active_lines": 7, "strongest_line_cm-1": 515, "its_intensity_km_per_mol": 996, "total_intensity_km_per_mol": 1886, "highest_polar_longitudinal_frequency_cm-1": 549, "lines": [{"frequency_cm-1": 58, "symmetry": "A2g", "relative_intensity": null, "raman_active": false, "kinetic_energy": "In 86%"}, {"frequency_cm-1": 110, "symmetry": "Eg", "relative_intensity": null, "raman_active": true, "kinetic_energy": "In 68%, S 28%"}, {"frequency_cm-1": 134, "symmetry": "Eu (⊥ c)", "relative_intensity": 32, "raman_active": false, "kinetic_energy": "In 46%, S 38%, Si 16%"}, {"frequency_cm-1": 142, "symmetry": "A2u (∥ c)", "relative_intensity": 0, "raman_active": false, "kinetic_energy": "Si 52%, In 33%, S 16%"}, {"frequency_cm-1": 154, "symmetry": "Eg", "relative_intensity": null, "raman_active": true, "kinetic_energy": "S 66%, In 24%"}, {"frequency_cm-1": 204, "symmetry": "Eu (⊥ c)", "relative_intensity": 39, "raman_active": false, "kinetic_energy": "S 92%", "motion": "bends Si₂S₆ groups"}, {"frequency_cm-1": 220, "symmetry": "Eg", "relative_intensity": null, "raman_active": true, "kinetic_energy": "S 79%, Si 15%", "motion": "bends Si₂S₆ groups"}, {"frequency_cm-1": 221, "symmetry": "A2g", "relative_intensity": null, "raman_active": false, "kinetic_energy": "S 86%", "motion": "turns Si₂S₆ groups"}, {"frequency_cm-1": 231, "symmetry": "A1u", "relative_intensity": null, "raman_active": false, "kinetic_energy": "S 100%", "motion": "bends Si₂S₆ groups"}, {"frequency_cm-1": 254, "symmetry": "Eu (⊥ c)", "relative_intensity": 6, "raman_active": false, "kinetic_energy": "S 92%", "motion": "bends Si₂S₆ groups"}, {"frequency_cm-1": 263, "symmetry": "A1g", "relative_intensity": null, "raman_active": true, "kinetic_energy": "S 98%", "motion": "bends Si₂S₆ groups"}, {"frequency_cm-1": 269, "symmetry": "Eg", "relative_intensity": null, "raman_active": true, "kinetic_energy": "S 88%", "motion": "bends Si₂S₆ groups"}, {"frequency_cm-1": 299, "symmetry": "A2u (∥ c)", "relative_intensity": 10, "raman_active": false, "kinetic_energy": "S 74%, In 18%", "motion": "bends Si₂S₆ groups"}, {"frequency_cm-1": 360, "symmetry": "A1g", "relative_intensity": null, "raman_active": true, "kinetic_energy": "S 93%", "motion": "stretches Si–S symmetrically"}, {"frequency_cm-1": 413, "symmetry": "A2u (∥ c)", "relative_intensity": 2, "raman_active": false, "kinetic_energy": "S 71%, Si 28%", "motion": "stretches Si–S symmetrically"}, {"frequency_cm-1": 508, "symmetry": "Eg", "relative_intensity": null, "raman_active": true, "kinetic_energy": "Si 62%, S 38%", "motion": "stretches Si–S antisymmetrically"}, {"frequency_cm-1": 515, "symmetry": "Eu (⊥ c)", "relative_intensity": 100, "raman_active": false, "kinetic_energy": "Si 62%, S 38%", "motion": "stretches Si–S antisymmetrically"}, {"frequency_cm-1": 589, "symmetry": "A1g", "relative_intensity": null, "raman_active": true, "kinetic_energy": "Si 91%", "motion": "stretches Si–Si"}]}, "ground_state": {"method": "r²SCAN+rVV10", "program": "dft", "energy_above_hull_meV_per_atom": 0, "magnetic_order": "none"}, "notes_on_the_results": {"notes": ["The Born charges, as means over directions and each element's atoms, are 3.30 for In, 2.05 for Si and −1.78 for S. A line's dipole needn't follow from the mean Born charges, since their principal values run from 1.91 to 3.99 for In, from 0.65 to 2.75 for Si and from −2.78 to −0.83 for S."]}, "run_times": {"this_property": ["r²SCAN+rVV10 finite-difference Γ-point phonons with their ground state (10 atoms, 81 k-points): 23 s on 16 vCPUs (AMD EPYC).", "r²SCAN DFPT permittivity and Born charges with their ground state (10 atoms, 81 k-points, further k-points of its own for the field's response): 2.6 min on 4 vCPUs (AMD EPYC 7R43).", "Together these used 16 vCPU-minutes."]}}